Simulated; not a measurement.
{"formula": "Rb2PbSnBr6", "space_group": "P2_1/c", "property": "effective masses", "method": {"name": "r²SCAN+rVV10 without spin–orbit coupling or phonons, as the bare bands' conductivity masses, averaged over each edge's carriers at 300 K", "program": "The DFT code and BoltzTraP2 26.3.1", "known_error": "Without spin–orbit coupling, masses in compounds of Tl, Pb, Bi, Po or At can be far off, and in our tests on two lead chalcogenides were about four times the measured ones or more."}, "notes": ["A carrier's mass is the harmonic mean over directions.", "The distance to the next band is the least at one k-point, among the states within 0.1 eV of the edge.", "Spin–orbit coupling on its heavy atoms can change the masses markedly.", "The remaining notes are on the crystal's structure and ground state.", "Without spin–orbit coupling, the gap in r²SCAN+rVV10 of a compound of Pb, Bi or Po can be far wider than the real one, as it is in PbTe and Bi₂Te₃.", "With spin–orbit coupling a gap in r²SCAN+rVV10 is usually too narrow, so it needn't be nearer the real one than the gap without."], "values": {"electron_mass_mₑ": 0.43, "electron_masses_by_direction_mₑ": {"along a": 0.28, "along b": 0.35, "normal to the ab plane": 1.8}, "electron_density_of_states_mass_mₑ": 0.53, "effective_density_of_conduction_states_at_300_K_per_cm3": 9.6e+18, "conduction_bottom_at": "Γ", "distance_to_the_next_conduction_band_eV": 0.13, "hole_mass_mₑ": 0.29, "hole_masses_by_direction_mₑ": {"at 2° from the normal to the ab plane": 0.25, "at 2° from a": 0.3, "along b": 0.32}, "hole_density_of_states_mass_mₑ": 0.27, "effective_density_of_valence_states_at_300_K_per_cm3": 3.6e+18, "valence_top_at": "Γ", "distance_to_the_next_valence_band_eV": 0.56}, "structure": {"cell": {"a": 7.617, "b": 8.383, "c": 13.655, "beta": 123.76}, "sites": [["Rb", "4e", 0.2874, 0.0904, 0.7506], ["Pb", "2a", 0, 0, 0], ["Sn", "2d", 0.5, 0, 0.5], ["Br", "4e", 0.1463, 0.0236, 0.2527], ["Br", "4e", 0.2324, 0.6884, 0.0512], ["Br", "4e", 0.3754, 0.1932, 0.0518]], "relaxed_in": "r²SCAN+rVV10", "starting_structure": "a calculated one from the Alexandria database"}, "ground_state": {"method": "r²SCAN+rVV10", "program": "dft", "energy_above_hull_meV_per_atom": 25, "magnetic_order": "none"}, "run_times": {"this_property": ["r²SCAN+rVV10 single point with band energies, 6 runs (20 atoms, 18 k-points): from 15 s (bands at 25 k-points) to 73 s (bands at 320 k-points) on 16 vCPUs (Intel Xeon), summing to 4.0 min.", "BoltzTraP2, band interpolation and Boltzmann transport (20 atoms, 5 bands, 678 irreducible k-points): 8 s on 4 vCPUs (Intel Xeon).", "Together these used 64 vCPU-minutes."]}}